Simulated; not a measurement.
{"formula": "C6H4F2O", "space_group": "P2_12_12_1", "property": "orbital make-up of the electronic states", "method": {"name": "r²SCAN+rVV10, with Löwdin's projections of the states", "program": "our DFT code", "known_error": "In our tests on 61 crystals, our DFT code and VASP agreed within 0.05 eV on a centre and 1 point on a share nine times in ten, but another choice of orbitals often changes a share by 10 to 60% of itself, and typically moves a centre by 0.1 eV, or by 0.3 for an early metal's d and 0.7 for a metal's p."}, "notes": ["Our DFT code projects the states on free atoms' orbitals, made orthogonal by Löwdin's method, and our own script averages over energy, so counts and shares are approximate.", "A shell's centre is the mean energy of the middle 80% of its filled states, over all its element's atoms, and its marks are the means around their 10% and 90% points. Its count includes its share of the bonds, so a formally empty shell has one too.", "Energies are from the valence-band top, and states are counted down to −12 eV. A shell may have gaps between its marks, so its centre is a mean and needn't be a level. Weight in a distant band can pull a mark far out, and the centre too.", "The shares of the highest filled and the lowest empty state are means over any states that are degenerate with them. Those within 0.3 eV can differ, since a flatter band nearby can outweigh that state.", "The rest of the states lies in shells that aren't named, such as most elements' outer s, or in no orbital, as between the atoms.", "The remaining notes are on the crystal's structure and ground state.", "In a crystal of molecules, the gap in r²SCAN+rVV10 was typically 35 to 45% narrower than by G₀W₀ in our tests."], "caution": "Some of these results are doubtful; see the notes after them.", "structure": {"cell": {"a": 4.859, "b": 10.002, "c": 10.41}, "sites": [["C", "4a", 0.0659, 0.0658, 0.4296], ["C", "4a", 0.0816, 0.8133, 0.314], ["C", "4a", 0.1237, 0.4668, 0.0391], ["C", "4a", 0.1204, 0.3417, 0.0953], ["C", "4a", 0.2252, 0.0907, 0.7796], ["C", "4a", 0.2382, 0.9669, 0.8374], ["H", "4a", 0.0914, 0.7147, 0.2717], ["H", "4a", 0.0652, 0.111, 0.71], ["H", "4a", 0.2259, 0.2348, 0.4831], ["H", "4a", 0.2727, 0.2684, 0.0673], ["O", "4a", 0.0486, 0.1875, 0.4865], ["F", "4a", 0.0532, 0.8712, 0.8064], ["F", "4a", 0.1832, 0.5016, 0.4509]], "relaxed_in": "r²SCAN+rVV10", "starting_structure": "a measured one from the Crystallography Open Database"}, "values": {"filled_shells": {"C 2p": {"electrons_per_atom": 2.6, "centre_eV": -4.88, "lower_mark_eV": -9.8, "upper_mark_eV": -0.4}, "H 1s": {"electrons_per_atom": 0.6, "centre_eV": -6.03, "lower_mark_eV": -10.1, "upper_mark_eV": -3.3}, "O 2p": {"electrons_per_atom": 4.7, "centre_eV": -5.37, "lower_mark_eV": -9.8, "upper_mark_eV": -1.7}, "F 2p": {"electrons_per_atom": 5.3, "centre_eV": -5.91, "lower_mark_eV": -9.2, "upper_mark_eV": -3.2}}, "shares_within_0.3_eV_of_the_valence_band_top_percent": {"C 2p": 74, "O 2p": 18, "F 2p": 7, "the rest": 1}, "shares_within_0.3_eV_of_the_conduction_band_bottom_percent": {"C 2p": 87, "F 2p": 3, "O 2p": 2, "H 1s": 1, "the rest": 6}, "shares_of_the_highest_filled_state_percent": {"C 2p": 72, "O 2p": 18, "F 2p": 8, "the rest": 1}, "shares_of_the_lowest_empty_state_percent": {"C 2p": 86, "F 2p": 4, "H 1s": 1, "O 2p": 1, "the rest": 7}}, "ground_state": {"method": "r²SCAN+rVV10", "program": "our DFT code", "energy_above_hull_meV_per_atom": 311, "magnetic_order": "none"}, "notes_on_the_results": {"notes": ["What a shell has below the lowest energy that is counted, as in the 2s bands of N, O and F, is left out, so its count can be short. That limit may run through a band here, so the marks and centres of H 1s may depend on it.", "The remaining notes are on the crystal's structure and ground state.", "Its volume ends 8% smaller than in the measured structure from which it began. The calculation leaves out thermal and zero-point expansion."]}, "run_times": {"this_property": ["Our DFT code, r²SCAN+rVV10 single point with density of states (52 atoms, 45 k-points, 432-point k-mesh for the density of states): 3.9 min on 16 vCPUs (Intel Xeon)."]}}